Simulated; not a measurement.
{"formula": "Rb2PrNpO6", "space_group": "Fm-3m", "property": "relaxed structure and formation energy", "method": {"name": "r²SCAN", "program": "Our DFT code, and our DFT code for spin–orbit coupling", "known_error": "On compounds of Pa to Cm in our tests, with or without rVV10, it missed over 50 measured formation enthalpies by 0.07 to 0.08 eV per atom and 147 volumes by 2.2% on average."}, "notes": ["A learned potential took the relaxation's first steps, and DFT finished it. No distortion of lower symmetry was looked for, except any that an order of spins or orbitals brings, so the crystal may be unstable against one.", "The values with spin–orbit coupling rest on a further run, with no atom moved. All the others leave it out. With Pa to Cm we haven't tested the coupling's effect on the formation energy against measurement, and it can differ much between functionals and between programs.", "The hull is built from a list of measured and predicted phases of these elements, in the same method. Most of those were relaxed by a learned potential and then loosely by DFT, which in a few left the potential's cell as it was.", "The formation energy is relative to bcc Rb, double hcp Pr, α-Np and O₂ molecules.", "Our list of phases has no other structure of this formula, so none was compared.", "Pr is calculated as trivalent, with its 4f electrons held in the core, so their moment and levels are left out. Its PAW file is pslibrary's, regenerated with an added f projector that was set by agreement with VASP.", "Neptunium has no stable isotope, so this crystal is radioactive.", "With spin–orbit coupling a gap in r²SCAN is usually too narrow, so it needn't be nearer the real one than the gap without."], "structure": {"cell": {"a": 8.816}, "sites": [["Rb", "8c", 0.25, 0.25, 0.25], ["Pr", "4a", 0, 0, 0], ["Np", "4b", 0.5, 0.5, 0.5], ["O", "24e", 0.2709, 0, 0]], "relaxed_in": "r²SCAN", "before_relaxation": {"source": "a calculated one from the Alexandria database", "space_group": "Fm-3m", "cell": {"a": 8.879}, "sites": [["Rb", "8c", 0.25, 0.25, 0.25], ["Pr", "4a", 0, 0, 0], ["Np", "4b", 0.5, 0.5, 0.5], ["O", "24e", 0.2704, 0, 0]]}}, "values": {"formation_energy_eV_per_atom": -2.783, "energy_above_hull_meV_per_atom": 20, "band_gap_eV": 1.46, "gap_is_direct": true, "least_direct_gap_eV": 1.46, "density_g_per_cm3": 6.25, "volume_Å3_per_atom": 17.13, "magnetic_order_without_4f_moments": "none", "formation_energy_with_spin_orbit_eV_per_atom": -2.826, "band_gap_with_spin_orbit_eV": 1.06, "least_direct_gap_with_spin_orbit_eV": 1.09, "dimensions_of_bonding": 3, "is_polar": false, "nearest_neighbours_Å": {"Np–O": 2.02, "Pr–O": 2.39, "Rb–O": 3.12}, "neighbours": {"Rb": "12 O at 3.12 Å [RbO₁₂ cuboctahedron]", "Pr": "6 O at 2.39 Å [PrO₆ octahedron]", "Np": "6 O at 2.02 Å [NpO₆ octahedron]", "O": "1 Np at 2.02 Å, 1 Pr at 2.39 Å and 4 Rb at 3.12 Å"}, "shortest_distances_of_other_pairs_Å": {"Rb–Pr": 3.82, "Rb–Np": 3.82}, "lowest_mixture_of_other_formulas": [{"formula": "Rb2NpO4", "space_group": "I4/mmm", "share_of_atoms": 0.7, "formation_energy_eV_per_atom": -2.708, "structure_is_from": "the Materials Project"}, {"formula": "Pr2O2(O2)", "space_group": "C2/m", "share_of_atoms": 0.3, "formation_energy_eV_per_atom": -3.027, "structure_is_by_analogy": true}], "energy_above_that_mixture_meV_per_atom": 20}, "notes_on_the_results": {"notes": ["Through its 6 O, Pr shares corners with 6 Np. Through its 6 O, Np shares corners with 6 Pr. That count leaves out Rb.", "Formation energies here have false steps from one lanthanide to the next. In our tests against measurement, and relative to La₂O₃, the sesquioxides in plain r²SCAN are bound too weakly by 0.4 eV for each Pr, 0.25 for Nd and 0.1 for Sm, and too strongly for Tb to Tm. The steps are smaller in alloys. The energy above the hull mostly cancels these steps. These calculations overstate the lanthanides' contraction. In our r²SCAN tests against measured cells, insulators' volumes were typically 2% too large with Pr or Nd and 1 to 2% too small with Dy to Tm, against 0.5% too large with Y, La or Lu. Pr's filled 4f level can really lie above the anions' bands, and narrow the gap greatly. Pr₂O₃'s measured optical gap is 3.9 eV (quoted by Boust et al., arXiv:2110.00400), while in our test HSE06 gave 5.3 with Pr's 4f shell frozen. Pr is really tetravalent in oxides such as PrO₂, but is held trivalent here. By this crystal's formula, its anions need more than three electrons from each Pr, so it may really hold Pr⁴⁺, with another gap, a smaller volume and a lower energy.", "No moments survive from a start with parallel spins.", "The band gap is direct, at a point near k = (0.33, 0.33, 0). The conduction bands are as low at Γ, to within 0.01 eV. Here k is in the reciprocal axes of the conventional cell.", "The earlier builds can't add it with PAW files that hold 4f electrons in the core. The two runs' gaps are 1.09 eV with the coupling and 1.49 eV without it, and the gap that is given adds that change to the ground state's own."]}, "run_times": {"relaxation_and_ground_state": ["The learned potential PET-OMat, first guess at the structure, which DFT may not use (10 atoms): 11 s on 4 vCPUs (AMD EPYC).", "Our DFT code, r²SCAN single point, 3 runs (10 atoms): from 9 s (6×6×6 k-mesh) to 29 s (4×4×4 k-mesh, spin-polarised) on 4 vCPUs (Intel Xeon), summing to 50 s.", "Our DFT code, r²SCAN relaxation (10 atoms, 4×4×4 k-mesh, 5 steps): 16 s on 4 vCPUs (Intel Xeon).", "Our DFT code, r²SCAN single point with band energies, 2 runs (10 atoms, 4×4×4 k-mesh): 5 s (bands at 10 k-points) and 12 s (bands at 33 k-points) on 4 vCPUs (Intel Xeon).", "Our DFT code, r²SCAN single point with band energies (10 atoms, 4×4×4 k-mesh, bands at 9 k-points): 10 s on 4 vCPUs (Intel Xeon).", "Our DFT code, r²SCAN+SOC single point with band energies (10 atoms, 4×4×4 k-mesh, bands at 9 k-points, with a search for the band edges over many further k-points): 61 s on 4 vCPUs (Intel Xeon).", "Together these used 11 vCPU-minutes."]}}